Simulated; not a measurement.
{"material": "amorphous Si₄O₅N₂", "defect": "Sn in place of Si", "method": "These results are calculated by density functional theory, in the hybrid HSE06 unless a key names another functional. The film is modelled by 6 periodic cells, with no surface, which were chosen from 32 for a low energy, a wide gap and few dangling bonds. First learned NEP potentials quenched them from the melt at about 4 K/ps and a chosen density, with springs against gas molecules, and the learned PET-MAD-S 1.6 annealed those. r²SCAN then aged each by keeping whichever of over 100 local disturbances lowered it, and r²SCAN+rVV10 relaxed it to zero stress. Plain r²SCAN then relaxed its atoms once more. Each site is a random Si atom of a cell. The film only relaxes about the defect, and isn't melted or annealed with it, so an impurity that was there during growth may be bonded otherwise. Our plane-wave PAW DFT code relaxed each charge at fixed volume and spin, first in r²SCAN (500 eV) from distorted starts and from the neighbouring charges' structures, and then in HSE06 (450 eV) from the best of those, at the k-point (¼, ¼, ¼), with Γ too for the band edges. Spin–orbit coupling and zero-point motion are left out. Charged cells have Kumagai and Oba's correction, and vertical levels that of Gake et al., both in our own code, with the film's dielectric constants from perturbation theory in r²SCAN, at Γ in one to three of its cells.", "known_error": "In our tests, mostly on vacancies, H and main-group guests in oxides and nitrides, a site's thermodynamic level in HSE06 moved by 0.05 eV in VASP at the same structures (root mean square), by 0.2 in a cell four times as large, and by 0.2 with 60% more starts, which moved a mean of six sites by 0.1. Most hardly moved, and a few by 1 eV or more. Those starts moved HSE06's vertical levels by 0.4 eV, and formation energies in both HSE06 and r²SCAN by 0.2, apart from two sites in Si₃N₄. Where we compared them, HSE06's gaps of such cells lay from about 1.5 eV under measured ones (SiO₂ and AlN) to about 1 over (Nb₂O₅), so whether a level near an edge is in a real film's gap isn't settled.", "check_against_measurements": "We found no measured level of an identified defect in an amorphous nitride. In HSE06, eleven vertical levels in amorphous oxides were 0.9 eV from measured absorption, photoemission and detrapping energies (root mean square), which misses our bar of 0.6, though an absorption also has the attraction that these leave out. The error in a change was 1.2 eV, against 2.1 for predicting none. HSE06's thermodynamic levels in two silicate glasses failed against redox potentials in melts: under 80% of pairs were in order, and changes were worse than predicting none. A melt compensates each charge and these cells don't, and the errors follow the defect's charge, by about 1 eV for each unit.", "warnings": ["Some of these results are doubtful; see the notes after them."], "definitions": "A level is the Fermi level at which two relaxed charges are equal in energy, whatever barrier lies between them. A vertical level keeps the atoms of its first charge, and has no attraction between electron and hole. Each method's edges are its own highest filled and lowest empty levels of the same cell with nothing added. They can be tail states, and they and the film's own traps can lie on the miscoordinated atoms that a fast quench leaves. U is the level at which a charge gains an electron less that at which it loses one. It is given only at sites where every carrier is on or beside the defect, and the spin on the Sn changes in both steps with no bond between anions made or broken, so its mean needn't be the difference of the mean levels. A carrier counts as spread if under about half of it lies in a sphere of 15 atoms' volume. So small a cell can't hold a shallow, hydrogen-like state. A state with no unpaired electron is spin-restricted. Each method has its own state of each charge, which is the lowest that it found, except that one with a spread carrier has to be 0.7 eV lower to count, and one with a carrier trapped elsewhere 0.5 eV. Charges that weren't tried can be lower, as the film itself can trap further carriers. A bond is any contact within 0.45 Å of the covalent radii's sum that no third atom bridges at over 80°. Formation energies have the Fermi level at the method's own valence edge, and exchange atoms with grey Sn and Si. They leave out what the glass itself gained, where undoing the defect shows a gain. If the Sn held all the change, its formal valence would be the charge plus 4. An atom's spin or share is that in its Voronoi cell.", "charges_tried": ["+1", "0", "−1", "−2"], "site": "2 of 6", "place_angstrom": [5.42, 2.12, 6.72], "bonds_of_the_Si_that_was_there_in_r2scan": "O at 1.61, O at 1.63, N at 1.68, N at 1.73 Å", "the_host_cells_atoms_by_number_of_bonds_in_r2scan": {"N": {"3": 20}, "O": {"2": 50}, "Si": {"4": 40}}, "structure_before_relaxing_made_from_the_r2scan_host": {"lattice_angstrom": [[11.634, -0.256, 0.171], [-0.246, 10.845, -0.217], [0.17, -0.221, 11.274]], "positions_angstrom": {"N1": [8.32, 10.47, 7.7], "N2": [6.98, 2.44, 10.48], "N3": [9.08, 9.71, 2.35], "N4": [3.96, 1.21, 9.97], "N5": [8.33, 8.08, 0.65], "N6": [2.62, 1.89, 1.25], "N7": [1.81, 10.09, 5.14], "N8": [1.41, 1.36, 3.61], "N9": [5.89, -0.08, 9.21], "N10": [10.74, 10.32, 4.77], "N11": [5.42, 3.19, 5.36], "N12": [10.48, 3.26, 8.0], "N13": [1.07, 9.55, 2.85], "N14": [8.21, -0.28, 4.99], "N15": [11.22, 9.08, 0.45], "N16": [10.86, 7.43, 2.22], "N17": [5.6, 4.95, 9.58], "N18": [10.18, 1.37, 3.58], "N19": [5.34, 3.08, 8.09], "N20": [-0.11, 7.8, 4.72], "O21": [5.24, 10.31, 4.9], "O22": [11.15, 0.43, 7.83], "O23": [4.52, 2.61, 2.85], "O24": [7.87, 3.74, 8.15], "O25": [1.38, 0.36, 10.49], "O26": [5.9, 7.86, 4.61], "O27": [11.75, 2.07, 5.91], "O28": [9.12, 4.36, 5.88], "O29": [1.71, 5.86, 5.17], "O30": [5.25, 1.02, 0.85], "O31": [6.88, 5.55, 5.53], "O32": [10.81, 0.75, 0.96], "O33": [8.95, 2.41, 1.3], "O34": [11.31, 6.09, 7.1], "O35": [4.63, 5.37, 6.89], "O36": [10.32, 8.5, 7.99], "O37": [0.43, 4.8, 9.52], "O38": [9.09, 1.88, 6.39], "O39": [10.16, 10.27, 9.82], "O40": [7.41, 8.49, 9.22], "O41": [11.44, 5.17, 3.67], "O42": [3.54, 6.33, 0.11], "O43": [1.93, 2.99, 10.53], "O44": [6.6, 1.35, 3.65], "O45": [4.68, 5.6, 4.21], "O46": [3.8, 8.44, 5.98], "O47": [1.3, 2.67, 8.06], "O48": [5.39, 4.92, 1.01], "O49": [9.62, 3.59, 10.44], "O50": [6.78, 3.88, 3.09], "O51": [9.83, 5.87, 9.06], "O52": [6.67, 6.44, 2.63], "O53": [2.02, 3.88, 3.31], "O54": [6.73, 1.18, 6.71], "O55": [2.93, 9.96, 7.92], "O56": [6.09, 7.11, 11.06], "O57": [4.26, 7.54, 2.4], "O58": [2.06, 6.27, 2.49], "O59": [3.76, 0.11, 2.95], "O60": [8.78, 6.82, 6.79], "O61": [7.9, 4.72, 0.89], "O62": [6.95, 9.66, 11.48], "O63": [6.14, 9.01, 7.02], "O64": [4.24, 1.04, 7.07], "O65": [9.13, 6.36, 4.19], "O66": [6.45, 9.67, 2.68], "O67": [0.09, 3.08, 1.82], "O68": [2.95, 4.62, 8.71], "O69": [2.01, 8.18, 0.84], "O70": [1.51, 8.06, 6.86], "Si71": [2.51, 9.27, 6.49], "Si72": [5.29, 8.89, 5.67], "Si73": [1.54, 2.6, 2.43], "Si74": [11.56, 1.11, 4.63], "Si75": [6.72, -0.16, 4.16], "Si76": [0.34, 9.4, 4.43], "Si77": [10.49, 4.37, 9.31], "Si78": [3.0, 7.06, 1.46], "Si79": [7.26, 8.17, 10.78], "Si80": [9.61, -0.23, 3.99], "Si81": [10.37, 1.9, 1.97], "Si82": [0.77, 6.97, 5.93], "Si83": [4.51, 4.57, 8.3], "Si84": [0.61, 8.67, 1.5], "Si85": [8.27, 3.31, 0.14], "Si86": [5.83, 2.75, 3.75], "Si87": [5.39, 4.93, 5.53], "Si88": [6.72, 4.99, 1.93], "Si89": [8.46, 5.8, 5.57], "Si90": [2.5, 1.51, 10.84], "Si91": [2.34, -0.09, 3.72], "Si92": [1.65, 3.8, 9.18], "Si93": [5.25, 5.72, 11.05], "Si94": [8.2, 0.55, 6.51], "Si95": [1.43, 5.33, 3.64], "Si96": [11.58, -0.48, 11.16], "Si97": [4.25, 0.28, 8.54], "Si98": [6.59, 3.53, 9.15], "Si99": [11.54, 2.0, 7.51], "Si100": [5.68, 1.1, 10.53], "Si101": [7.59, 9.44, 1.58], "Si102": [9.94, 10.1, 8.23], "Si103": [10.06, 6.89, 7.78], "Si104": [6.86, 9.72, 8.29], "Si105": [9.06, 3.33, 7.1], "Si106": [5.33, 6.9, 3.45], "Si107": [4.08, 1.36, 1.93], "Si108": [10.67, 6.61, 3.7], "Si109": [9.84, 8.48, 1.32], "Sn110": [5.42, 2.12, 6.72]}}, "gap_in_hse06_ev": 5.33, "gap_in_r2scan_ev": 4.35, "levels": [{"charges": "+1/0", "above_valence_edge_in_hse06_ev": -0.02, "below_conduction_edge_in_hse06_ev": 5.34, "above_valence_edge_in_r2scan_ev": -0.43, "notes_on_hse06": ["Here it lies below the valence edge, so charge +1 is at best metastable.", "Here a carrier lies mainly on the film's atoms beyond the defect's first neighbours at charge +1, in a trap that the film has anyway or that the defect made."]}, {"charges": "0/−1", "above_valence_edge_in_hse06_ev": 3.29, "below_conduction_edge_in_hse06_ev": 2.04, "above_valence_edge_in_r2scan_ev": 2.46}, {"charges": "−1/−2", "above_valence_edge_in_hse06_ev": 3.61, "below_conduction_edge_in_hse06_ev": 1.71, "above_valence_edge_in_r2scan_ev": 2.92}], "vertical_levels": [{"from_charge": "0", "to_charge": "−1", "above_valence_edge_in_hse06_ev": 5.3, "below_conduction_edge_in_hse06_ev": 0.03}, {"from_charge": "−1", "to_charge": "0", "above_valence_edge_in_hse06_ev": 1.43, "below_conduction_edge_in_hse06_ev": 3.9}, {"from_charge": "−1", "to_charge": "−2", "above_valence_edge_in_hse06_ev": 5.04, "below_conduction_edge_in_hse06_ev": 0.29}, {"from_charge": "−2", "to_charge": "−1", "above_valence_edge_in_hse06_ev": 2.36, "below_conduction_edge_in_hse06_ev": 2.96}], "u_by_charge_in_hse06_ev": {"−1": 0.32}, "states_in_hse06": [{"charge": "+1", "unpaired_electrons": 1, "carriers": "some trapped elsewhere in the film", "formation_energy_in_r2scan_ev": 5.21, "correction_included_in_hse06_ev": 0.51, "bonds_of_the_added_Sn": "O at 1.91, O at 1.93, N at 1.96, N at 1.98 Å", "atoms_with_most_spin": [{"atom": "N13", "spin": 0.58, "from_the_added_atom_angstrom": 6.2, "bonds": "Si at 1.75, Si at 1.76, Si at 1.79 Å"}, {"atom": "N8", "spin": 0.17, "from_the_added_atom_angstrom": 4.9, "bonds": "Si at 1.72, Si at 1.73, Si at 1.74 Å"}], "unpaired_electrons_tried_in_either_method": [1], "starts": {"HSE06": 3, "r²SCAN": 14}, "largest_force_ev_per_angstrom": 0.021, "relaxed_positions_of_atoms_that_moved_over_0.15_angstrom": {"N4": [3.96, 1.04, 10.06], "N11": [5.4, 3.39, 5.19], "N19": [5.11, 3.06, 8.26], "O24": [7.74, 3.63, 8.14], "O26": [5.95, 8.03, 4.52], "O31": [6.87, 5.7, 5.52], "O32": [10.65, 0.78, 0.9], "O43": [2.08, 3.0, 10.5], "O44": [6.66, 1.48, 3.72], "O45": [4.67, 5.79, 4.22], "O50": [6.82, 3.98, 2.98], "O54": [6.79, 0.98, 6.91], "O55": [2.92, 9.65, 8.15], "O61": [7.85, 4.8, 0.77], "O64": [4.01, 0.63, 7.18], "O66": [6.44, 9.84, 2.62], "O68": [2.87, 4.75, 8.68], "Si86": [5.88, 2.88, 3.64], "Si97": [4.22, 0.02, 8.7], "Sn110": [5.22, 2.02, 6.6]}}, {"charge": "0", "unpaired_electrons": 0, "lowest_of_the_charges_tried_at_fermi_levels": "below 3.29 eV", "formation_energy_in_r2scan_ev": 4.78, "bonds_of_the_added_Sn": "O at 1.91, O at 1.92, N at 1.96, N at 1.98 Å", "unpaired_electrons_tried_in_either_method": [0], "starts": {"HSE06": 1, "r²SCAN": 13}, "largest_force_ev_per_angstrom": 0.046, "relaxed_positions_of_atoms_that_moved_over_0.15_angstrom": {"N4": [3.95, 1.04, 10.06], "N11": [5.41, 3.39, 5.18], "N19": [5.11, 3.06, 8.25], "O24": [7.74, 3.64, 8.14], "O26": [5.91, 8.04, 4.51], "O31": [6.86, 5.72, 5.52], "O32": [10.64, 0.79, 0.88], "O43": [2.08, 3.0, 10.49], "O44": [6.68, 1.49, 3.73], "O45": [4.67, 5.79, 4.21], "O50": [6.82, 3.99, 2.99], "O54": [6.79, 0.97, 6.91], "O55": [2.9, 9.67, 8.13], "O61": [7.85, 4.8, 0.77], "O64": [4.02, 0.65, 7.17], "O66": [6.45, 9.85, 2.61], "O68": [2.87, 4.74, 8.67], "Si86": [5.88, 2.87, 3.64], "Si87": [5.38, 5.08, 5.49], "Si97": [4.2, 0.03, 8.69], "Sn110": [5.23, 2.02, 6.59]}}, {"charge": "−1", "unpaired_electrons": 1, "carriers": "on or beside the defect", "lowest_of_the_charges_tried_at_fermi_levels": "above 3.29 eV and below 3.61 eV", "formation_energy_in_r2scan_ev": 7.24, "correction_included_in_hse06_ev": 0.17, "bonds_of_the_added_Sn": "O at 2.01, N at 2.04, O at 2.11, N at 2.13 Å", "atoms_with_most_spin": [{"atom": "Sn110", "spin": 0.51}, {"atom": "N11", "spin": 0.18, "from_the_added_atom_angstrom": 2.1, "bonds": "Si at 1.67, Si at 1.68, Sn at 2.13 Å"}, {"atom": "O64", "spin": 0.11, "from_the_added_atom_angstrom": 2.1, "bonds": "Si at 1.66, Si at 1.96, Sn at 2.11 Å"}], "unpaired_electrons_tried_in_either_method": [1], "starts": {"HSE06": 1, "r²SCAN": 13}, "largest_force_ev_per_angstrom": 0.01, "relaxed_positions_of_atoms_that_moved_over_0.15_angstrom": {"N4": [3.96, 0.95, 10.12], "N9": [5.9, -0.33, 9.38], "N11": [5.75, 3.39, 5.23], "N17": [5.49, 4.85, 9.53], "N19": [5.01, 2.91, 8.15], "O24": [7.67, 3.62, 8.12], "O28": [8.96, 4.35, 5.89], "O31": [6.88, 5.83, 5.55], "O32": [10.64, 0.79, 0.91], "O37": [0.35, 4.67, 9.58], "O43": [2.12, 2.98, 10.44], "O50": [6.91, 3.9, 2.88], "O54": [6.63, 0.95, 6.91], "O55": [2.88, 9.41, 8.43], "O61": [7.8, 4.78, 0.66], "O64": [3.95, 0.16, 7.28], "O68": [2.81, 4.69, 8.57], "Si71": [2.63, 9.41, 6.7], "Si83": [4.38, 4.49, 8.24], "Si86": [5.99, 2.85, 3.67], "Si97": [4.19, -0.22, 8.88], "Si98": [6.37, 3.36, 9.1], "Si100": [5.68, 0.95, 10.61], "Si105": [8.9, 3.28, 7.1], "Sn110": [4.9, 1.84, 6.42]}}, {"charge": "−2", "unpaired_electrons": 0, "carriers": "on or beside the defect", "lowest_of_the_charges_tried_at_fermi_levels": "above 3.61 eV", "formation_energy_in_r2scan_ev": 10.16, "correction_included_in_hse06_ev": 0.99, "bonds_of_the_added_Sn": "N at 2.13, O at 2.17, O at 2.27, N at 2.27 Å", "unpaired_electrons_tried_in_either_method": [0, 2], "starts": {"HSE06": 1, "r²SCAN": 31}, "largest_force_ev_per_angstrom": 0.024, "relaxed_positions_of_atoms_that_moved_over_0.15_angstrom": {"N2": [6.88, 2.33, 10.43], "N4": [3.96, 0.9, 10.13], "N9": [5.9, -0.36, 9.41], "N11": [5.92, 3.42, 5.24], "N12": [10.35, 3.27, 7.92], "N17": [5.47, 4.84, 9.5], "N19": [5.0, 2.88, 8.12], "O24": [7.67, 3.64, 8.13], "O28": [8.96, 4.37, 5.88], "O31": [6.89, 5.9, 5.59], "O32": [10.63, 0.78, 0.91], "O37": [0.35, 4.65, 9.56], "O38": [8.91, 1.84, 6.4], "O43": [2.13, 2.96, 10.41], "O49": [9.55, 3.49, 10.35], "O50": [6.93, 3.83, 2.79], "O54": [6.52, 0.93, 6.86], "O55": [2.94, 9.25, 8.54], "O56": [6.15, 7.01, 10.97], "O61": [7.79, 4.78, 0.61], "O64": [3.9, 0.0, 7.34], "O68": [2.8, 4.68, 8.54], "Si71": [2.68, 9.39, 6.76], "Si83": [4.38, 4.46, 8.2], "Si86": [6.03, 2.85, 3.7], "Si87": [5.53, 5.01, 5.48], "Si88": [6.7, 5.02, 1.76], "Si91": [2.38, -0.03, 3.86], "Si94": [8.01, 0.51, 6.56], "Si97": [4.19, -0.33, 8.94], "Si98": [6.35, 3.33, 9.06], "Si100": [5.68, 0.94, 10.6], "Si105": [8.87, 3.29, 7.08], "Sn110": [4.65, 1.86, 6.28]}}], "notes_on_the_results": {"warnings": ["HSE06 often shares a hole between two O in silica, as at five of our six sites of Al there, where spin resonance finds it on one."]}}